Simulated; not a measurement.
{"formula": "YCl2F", "space_group": "Immm", "property": "Bader charges", "method": {"name": "r²SCAN+rVV10, with Bader's analysis of the density", "program": "our DFT code", "known_error": "In our tests on over 100 crystals, our DFT code's and VASP's mean charges of an element differed by 0.01 e in the median, and by about 0.3 e at most, in perchlorates, where our DFT code's match a calculation with all the electrons."}, "notes": ["A Bader charge is not an oxidation state: in a salt it's usually smaller, and in an alloy it also counts how the atoms share the space.", "Our own script averages the atoms' charges, and gives any maximum of the density on a bond between two like atoms of a non-metal or metalloid to those atoms.", "The remaining notes are on the crystal's structure and ground state.", "The gap of a halide in r²SCAN+rVV10 is typically 25 to 35% too narrow, by our tests."], "caution": "The crystal's structure or ground state is in some doubt; see the notes after the results.", "structure": {"cell": {"a": 3.998, "b": 4.311, "c": 11.305}, "sites": [["Y", "2a", 0, 0, 0], ["Cl", "4j", 0.5, 0, 0.1548], ["F", "2d", 0.5, 0, 0.5]], "relaxed_in": "r²SCAN+rVV10", "starting_structure": "a calculated one from the Alexandria database"}, "values": {"mean_charges_e": {"Y": 2.28, "Cl": -0.74, "F": -0.81}, "mean_basin_volumes_Å3": {"Y": 13.5, "Cl": 33.2, "F": 17.6}}, "ground_state": {"method": "r²SCAN+rVV10", "program": "our DFT code", "energy_above_hull_meV_per_atom": 57, "magnetic_order": "none"}, "notes_on_the_results": {"notes": ["The remaining notes are on the crystal's structure and ground state.", "Another structure of this formula, one built by analogy with a form of TbCl₂F, in space group C2/c, lies 53 meV per atom below the crystal."]}, "run_times": {"this_property": ["Our DFT code, r²SCAN+rVV10 single point with Bader charges (4 atoms, 400 k-points): 9 s on 4 vCPUs (Intel Xeon)."]}}